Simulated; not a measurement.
{"material": "amorphous C₅₃H₄₇ at 1.947 g/cm³", "family": "covalent amorphous films", "design": {"base": "C", "second": "H", "second_percent": 47, "third": null, "third_percent": 0, "fourth": null, "fourth_percent": 0, "packing": 84}, "nominal_atomic_percent": {"C": 53.0, "H": 47.0}, "method": "One cell of this glass, which learned potentials quenched from the melt and DFT then relaxed. One cell's values scatter about the glass's. Springs hindered gas molecules from forming while it was hot, and where there is Si they also hinder any O from bonding to C or H. The density is an input. So fast a quench leaves far more dangling bonds than a real film has, and the composition may really crystallise or unmix. VASP then calculated the cells in r²SCAN+rVV10 at one k-point, without spin. A cell counts as relaxed if no force is over 0.15 eV/Å. A learned potential proposes how the ions follow a strain or a field, and directions in which it slides are pinned. That can leave one cell's modulus a fifth too high. The moduli are Voigt's averages, an upper bound. Neighbours are counted within 0.4 Å of the sum of their covalent radii but not across four-membered rings, and their means are over the atoms other than hydrogen. The mean bond length averages each kind of bond's median, and leaves out bonds to hydrogen. The formation energy is from the elements' crystals and molecules, whose runs had their own cutoff and k-meshes, with no correction. The electrons' responses are plain r²SCAN's. The spectrum is of independent electrons on a finer mesh, with the empty bands raised by HSE06's shift. The index is at 633 nm, from ε∞ in a finite field, with that spectrum's dispersion. A defect's absorption can pull a cell's index below √ε∞.", "check_against_measurements": {"summary": "Against measurements on deposited films, at their measured densities, this method's mean error, and its root-mean-square error in a change, were: Young's modulus 15% high and 31% (9 cases, and 4 with no value); index 31% high and 76% (10 cases, and 7 with no value); dielectric constant κ 4% low and 23% (13 cases, and 1 with no value). Over amorphous materials of all sorts, they were 1% high and 2% for 50 bond lengths, and 1% high and 13% for 53 coordination numbers. The index did no better than predicting no change. No formation energy or thermal conductivity was compared.", "properties": {"Young's modulus": {"bar": "missed, with an error in a change of 31%, against a bar of 22% and 143% for predicting no change", "least_change_taken_as_resolved": "37%"}, "dielectric constant κ": {"bar": "missed, with an error in a change of 23%, against a bar of 15% and 40% for predicting no change", "least_change_taken_as_resolved": "27%"}, "mean bond length": {"bar": "missed, with an error in a change of 2.7% among films, against a bar of 2% and 22% for predicting no change", "least_change_taken_as_resolved": "4%"}, "mean coordination number": {"bar": "missed, with an error in a change of 13% (15% among films), against a bar of 10% and 69% for predicting no change", "least_change_taken_as_resolved": "17%"}}, "failed": {"refractive index": "an error in a change of 76%, against a bar of 3.5% and 18% for predicting no change"}}, "atoms_in_the_cell": {"C": 79, "H": 70}, "density_g_per_cm3": 1.947, "youngs_modulus_gpa": 161.843, "mean_coordination": 3.494, "mean_bond_length_angstrom": 1.485, "formation_energy_ev_per_atom": 0.138, "pressure_gpa": 13.667, "bulk_modulus_gpa": 137.847, "shear_modulus_gpa": 62.041, "failures": [], "structure_from_the_learned_potential": {"cubic_cell_side_angstrom": 9.544, "positions_angstrom": {"C": [[2.319, 8.49, 4.742], [8.902, 4.388, 5.746], [9.21, 3.07, 8.789], [4.906, 7.665, 0.705], [2.806, 8.531, 6.071], [3.327, 1.215, 0.18], [0.836, 0.195, 6.165], [8.002, 3.906, 8.822], [0.089, 6.764, 6.109], [9.067, 1.177, 2.644], [3.039, 5.13, 4.565], [0.979, 1.131, 2.228], [8.913, 2.256, 3.653], [8.052, 0.209, 0.477], [8.852, 7.275, 2.327], [9.246, 8.079, 5.398], [5.475, 5.74, 5.843], [5.88, 5.007, 4.628], [6.164, 0.896, 1.602], [2.882, 7.735, 2.35], [2.166, 5.445, 3.355], [7.047, 1.952, 1.683], [7.814, 7.461, 3.356], [5.76, 3.537, 4.835], [5.706, 5.428, 9.473], [4.895, 1.047, 2.094], [1.776, 8.872, 6.935], [4.819, 0.275, 5.761], [4.636, 5.409, 6.815], [0.947, 4.872, 0.32], [4.436, 3.326, 9.014], [6.692, 3.174, 2.404], [6.374, 7.394, 3.042], [6.668, 3.254, 6.03], [1.042, 1.912, 0.962], [7.996, 5.263, 8.71], [8.075, 3.262, 5.66], [6.866, 6.009, 9.011], [8.342, 8.948, 7.652], [7.074, 7.444, 9.069], [4.439, 1.915, 9.052], [8.624, 5.683, 6.068], [4.224, 8.573, 6.392], [1.62, 8.38, 8.209], [5.529, 1.261, 8.544], [0.872, 3.941, 8.656], [7.836, 4.143, 2.46], [8.057, 7.778, 4.613], [8.358, 1.492, 1.243], [8.942, 9.255, 8.96], [6.7, 1.948, 8.47], [3.75, 0.405, 1.485], [8.927, 9.344, 6.317], [3.274, 3.987, 8.37], [6.776, 3.262, 8.927], [2.307, 2.333, 0.38], [9.125, 3.597, 3.075], [4.764, 6.244, 0.631], [0.681, 8.829, 9.166], [2.093, 3.067, 8.55], [3.846, 5.613, 1.524], [1.333, 1.652, 6.233], [9.389, 2.238, 0.482], [3.694, 4.258, 6.895], [2.439, 7.183, 8.49], [7.308, 8.108, 7.746], [8.016, 0.765, 5.497], [3.725, 8.435, 1.237], [8.478, 2.084, 4.931], [2.988, 6.235, 2.366], [4.64, 2.116, 3.075], [2.552, 4.536, 5.883], [0.893, 8.928, 4.828], [5.946, 2.641, 3.645], [6.738, 9.407, 0.765], [5.611, 4.013, 9.2], [3.167, 8.167, 3.726], [6.119, 8.22, 0.326], [1.988, 1.864, 7.581]], "H": [[6.131, 6.621, 2.33], [6.351, 2.32, 6.461], [7.553, 5.052, 2.962], [7.631, 5.931, 6.381], [9.469, 4.323, 3.786], [2.146, 6.402, 7.791], [8.045, 7.539, 0.012], [4.382, 8.595, 7.464], [8.887, 5.823, 8.501], [1.014, 6.436, 5.651], [5.343, 5.341, 3.746], [0.832, 5.914, 0.07], [5.915, 3.695, 1.83], [1.835, 7.964, 2.133], [4.99, 0.147, 4.698], [6.003, 6.664, 5.978], [1.46, 1.157, 8.206], [2.779, 3.041, 1.072], [3.893, 4.532, 1.561], [0.378, 4.197, 5.472], [0.776, 4.516, 7.739], [7.556, 0.203, 4.687], [5.481, 0.216, 8.321], [5.765, 0.472, 6.225], [0.158, 4.657, 1.018], [1.613, 1.552, 3.013], [4.178, 3.329, 6.609], [4.55, 6.118, 7.618], [7.223, 1.0, 6.174], [6.684, 7.841, 6.916], [2.326, 6.804, 9.489], [8.653, 6.418, 1.691], [4.198, 8.031, 4.004], [8.004, 4.435, 1.428], [2.991, 1.464, 7.482], [1.875, 4.777, 0.853], [3.068, 4.943, 8.833], [1.28, 0.098, 2.095], [2.021, 3.615, 5.707], [2.032, 1.796, 5.402], [4.185, 1.145, 5.909], [8.664, 0.23, 2.984], [6.918, 5.271, 4.464], [9.156, 2.407, 7.917], [3.777, 4.456, 4.163], [2.916, 0.439, 9.087], [2.948, 0.557, 2.186], [6.031, 8.345, 2.659], [4.749, 7.717, 6.003], [8.897, 8.143, 1.674], [3.491, 7.349, 8.322], [4.759, 3.302, 5.168], [0.33, 6.983, 7.152], [4.072, 2.931, 2.601], [0.514, 2.323, 6.066], [6.472, 4.007, 6.778], [1.852, 4.516, 2.886], [7.579, 1.49, 8.069], [0.279, 7.144, 2.784], [6.467, 1.753, 3.989], [1.265, 5.987, 3.633], [5.821, 7.222, 3.954], [0.551, 9.477, 3.977], [0.342, 3.516, 2.316], [1.877, 5.221, 6.373], [3.97, 1.736, 3.851], [7.162, 7.876, 5.212], [3.545, 6.056, 4.797], [0.97, 8.684, 0.653], [3.051, 8.394, 0.396]]}}, "structure_relaxed_by_dft": {"cubic_cell_side_angstrom": 9.544, "positions_angstrom": {"C": [[2.354, 8.52, 4.753], [8.935, 4.385, 5.73], [9.216, 3.065, 8.78], [4.901, 7.652, 0.716], [2.825, 8.555, 6.087], [3.319, 1.212, 0.174], [0.842, 0.201, 6.167], [8.015, 3.91, 8.787], [0.112, 6.777, 6.131], [9.061, 1.172, 2.624], [3.039, 5.109, 4.585], [0.972, 1.116, 2.213], [8.913, 2.256, 3.628], [8.045, 0.215, 0.451], [8.851, 7.296, 2.319], [9.264, 8.078, 5.405], [5.465, 5.749, 5.827], [5.87, 5.009, 4.61], [6.142, 0.902, 1.586], [2.879, 7.737, 2.368], [2.16, 5.458, 3.386], [7.039, 1.951, 1.669], [7.815, 7.477, 3.359], [5.758, 3.536, 4.833], [5.723, 5.419, 9.47], [4.878, 1.017, 2.122], [1.783, 8.882, 6.945], [4.849, 0.302, 5.801], [4.646, 5.426, 6.824], [0.932, 4.893, 0.309], [4.439, 3.329, 9.04], [6.676, 3.167, 2.408], [6.372, 7.418, 3.063], [6.684, 3.268, 6.011], [1.043, 1.911, 0.961], [8.003, 5.261, 8.665], [8.104, 3.263, 5.647], [6.874, 6.0, 9.016], [8.328, 8.942, 7.646], [7.076, 7.44, 9.072], [4.448, 1.918, 9.066], [8.648, 5.687, 6.048], [4.252, 8.593, 6.415], [1.621, 8.362, 8.215], [5.531, 1.271, 8.538], [0.873, 3.943, 8.652], [7.823, 4.147, 2.436], [8.074, 7.758, 4.624], [8.359, 1.476, 1.234], [8.932, 9.245, 8.97], [6.696, 1.961, 8.411], [3.73, 0.394, 1.481], [8.92, 9.345, 6.307], [3.277, 3.996, 8.393], [6.786, 3.26, 8.896], [2.307, 2.338, 0.384], [9.114, 3.619, 3.06], [4.761, 6.239, 0.649], [0.68, 8.779, 9.172], [2.096, 3.073, 8.558], [3.85, 5.613, 1.551], [1.338, 1.662, 6.23], [9.388, 2.237, 0.479], [3.708, 4.267, 6.922], [2.461, 7.167, 8.481], [7.292, 8.095, 7.741], [8.02, 0.76, 5.47], [3.712, 8.421, 1.241], [8.489, 2.073, 4.899], [2.983, 6.24, 2.386], [4.614, 2.104, 3.1], [2.556, 4.518, 5.906], [0.918, 8.942, 4.83], [5.932, 2.628, 3.649], [6.711, 9.417, 0.739], [5.624, 4.014, 9.183], [3.195, 8.184, 3.736], [6.113, 8.216, 0.324], [1.986, 1.87, 7.587]], "H": [[6.121, 6.637, 2.359], [6.359, 2.336, 6.452], [7.538, 5.073, 2.913], [7.644, 5.932, 6.354], [9.451, 4.339, 3.779], [2.18, 6.39, 7.769], [8.049, 7.563, 0.016], [4.409, 8.599, 7.493], [8.893, 5.826, 8.454], [1.056, 6.467, 5.693], [5.339, 5.337, 3.721], [0.795, 5.935, 0.045], [5.889, 3.671, 1.834], [1.832, 7.983, 2.163], [5.032, 0.176, 4.735], [6.01, 6.669, 5.949], [1.441, 1.168, 8.206], [2.776, 3.042, 1.091], [3.904, 4.528, 1.595], [0.414, 4.194, 5.456], [0.773, 4.505, 7.724], [7.542, 0.184, 4.676], [5.482, 0.222, 8.315], [5.788, 0.495, 6.29], [0.15, 4.674, 1.017], [1.618, 1.522, 3.005], [4.208, 3.34, 6.641], [4.563, 6.153, 7.613], [7.224, 1.019, 6.14], [6.648, 7.835, 6.92], [2.331, 6.774, 9.476], [8.649, 6.427, 1.692], [4.225, 8.021, 4.017], [7.985, 4.404, 1.389], [2.987, 1.462, 7.486], [1.871, 4.82, 0.834], [3.059, 4.948, 8.866], [1.26, 0.078, 2.058], [2.052, 3.58, 5.735], [2.047, 1.789, 5.4], [4.21, 1.175, 5.947], [8.651, 0.233, 2.986], [6.915, 5.263, 4.455], [9.159, 2.396, 7.908], [3.757, 4.416, 4.17], [2.899, 0.446, 9.078], [2.925, 0.542, 2.178], [6.011, 8.374, 2.693], [4.765, 7.736, 6.007], [8.877, 8.163, 1.66], [3.517, 7.341, 8.336], [4.758, 3.302, 5.176], [0.321, 6.999, 7.187], [4.042, 2.921, 2.624], [0.525, 2.345, 6.061], [6.493, 4.031, 6.753], [1.813, 4.544, 2.906], [7.56, 1.502, 7.973], [0.284, 7.171, 2.771], [6.449, 1.736, 3.995], [1.278, 6.027, 3.685], [5.832, 7.238, 3.984], [0.582, 9.486, 3.97], [0.348, 3.553, 2.315], [1.849, 5.181, 6.384], [3.952, 1.731, 3.892], [7.189, 7.842, 5.242], [3.569, 6.021, 4.82], [0.942, 8.521, 0.647], [3.042, 8.353, 0.397]]}}, "run_times": ["melt and quenches on learned NEPs in LAMMPS, and an anneal on PET-MAD-S 1.6, 6 runs (149 atoms): 6,133 to 12,283 s each on 4 vCPUs (AMD EPYC, Intel Xeon).", "r²SCAN+rVV10 relaxation in VASP, 5 runs (149 atoms): 348 to 830 s each on 16 vCPUs (AMD EPYC, Intel Xeon).", "a step, with no result, 4 runs: 49 to 3,707 s each on 16 vCPUs (AMD EPYC, Intel Xeon).", "r²SCAN+rVV10 elastic constants in VASP, 5 runs (149 atoms): 849 to 3,206 s each on 16 vCPUs (AMD EPYC, Intel Xeon).", "HSE06 levels in VASP, 4 runs (149 atoms): 96 to 643 s each on 16 vCPUs (AMD EPYC).", "r²SCAN optical spectrum in VASP, 4 runs (149 atoms): 240 to 1,058 s each on 16 vCPUs (AMD EPYC, Intel Xeon)."]}